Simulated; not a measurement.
{"formula": "Y4Co3Cu", "space_group": "Pmm2", "property": "relaxed structure and formation energy", "method": {"name": "r²SCAN", "program": "dft", "known_error": "On magnetic metals in our tests, it missed measured formation enthalpies by 0.08 eV per atom and volumes by 2% on average. Its competing phases and elements may have used any of our builds. Put on one zero, their energies agreed within 0.13 meV per atom in nine of ten, but about one magnetic run in fifty ended in another state."}, "notes": ["A learned potential took the relaxation's first steps, and DFT finished it. No distortion of lower symmetry was looked for, except any that an order of spins or orbitals brings, so the crystal may be unstable against one.", "The hull is built from a list of measured and predicted phases of these elements, in the same method. Most of those were relaxed by a learned potential and then loosely by DFT, which in a few left the potential's cell as it was.", "In our tests the cohesive energies of 22 transition metals missed by 0.4 eV per atom on average, and a compound carries its elements' errors in proportion.", "The states at the Fermi level are averaged over about 0.1 eV.", "A label such as Y1 counts that element's sites, in the structure's order.", "The formation energy is relative to hcp Y (ferromagnetic in r²SCAN, unlike the real metal; the moments lower that metal by about 40 meV per Y atom), ferromagnetic fcc Co (lower in r²SCAN than its usual form) and fcc Cu.", "Our list of phases has no other structure of this formula, so none was compared.", "r²SCAN puts the magnetic metals Cr, Fe and Co too low in energy beside many of their compounds, so one that has been made can seem unstable, most of all where that element is among its competing phases. In our tests, the formation energies of CoSb, Co₂P, Zr₂Co, HfCo₂, FeGe, FeSi and Cr₃Si lay about 0.1 to 0.2 eV per atom above measured ones, but those of Pt's alloys with Cr or Fe (CrPt₃, FePt, FePt₃ and Fe₃Pt) lay about as far below.", "r²SCAN can give a metal moments that are too large, or that the real one lacks, and can choose the wrong order."], "caution": "Some of these results are doubtful; see the notes after them.", "values": {"formation_energy_eV_per_atom": -0.094, "energy_above_hull_meV_per_atom": 54, "cohesive_energy_eV_per_atom": 4.41, "band_gap_eV": 0.0, "states_at_fermi_level_per_eV_per_atom": 0.56, "unenhanced_sommerfeld_coefficient_mJ_per_K2_per_mol_of_atoms": 1.33, "density_g_per_cm3": 5.87, "volume_Å3_per_atom": 21.06, "magnetic_order": "antiferromagnetic", "kind_of_order_is_decided_in_this_method": true, "net_moment_μB_per_formula_unit": 0.0, "dimensions_of_bonding": 3, "is_polar": true, "nearest_neighbours_Å": {"Co–Co": 2.25, "Co–Cu": 2.42, "Y–Co": 2.86, "Y–Cu": 2.93}, "neighbours": {"Y1": "4 Cu at 2.93 Å, 3 Co (2 at 3.00 and 1 at 3.24 Å) and 6 Y (2 at 3.61 and 4 at 3.66 Å)", "Y2": "7 Co (2 at 2.91, 4 at 2.99 and 1 at 3.07 Å) and 6 Y (2 at 3.58 and 4 at 3.60 Å)", "Y3": "5 Co (4 at 2.94 and 1 at 3.23 Å), 2 Cu at 3.02 Å and 6 Y (4 at 3.60 and 2 at 3.61 Å)", "Y4": "6 Co (2 at 2.86 and 4 at 2.96 Å), 1 Cu at 3.12 Å and 6 Y (2 at 3.58 and 4 at 3.66 Å)", "Co1 and Co3": "2 Co at 2.25 Å (121° apart) and 7 Y at 2.86 to 3.24 Å", "Co2": "2 Cu at 2.42 Å (108° apart) and 7 Y (4 at 2.94, 2 at 3.00 and 1 at 3.07 Å)", "Cu": "2 Co at 2.42 Å (108° apart) and 7 Y (4 at 2.93, 2 at 3.02 and 1 at 3.12 Å)"}, "shortest_distances_of_other_pairs_Å": {"Cu–Cu": 3.92}, "lowest_mixture_of_other_formulas": [{"formula": "YCo", "space_group": "R-3m", "share_of_atoms": 0.75, "formation_energy_eV_per_atom": -0.116, "structure_is_from": "the Materials Project"}, {"formula": "YCu", "space_group": "Pnma", "share_of_atoms": 0.25, "formation_energy_eV_per_atom": -0.242, "structure_is_from": "the Materials Project"}], "energy_above_that_mixture_meV_per_atom": 54}, "structure": {"cell": {"a": 3.92, "b": 4.054, "c": 10.605}, "sites": [["Y", "1a", 0, 0, 0], ["Y", "1b", 0, 0.5, 0.4975], ["Y", "1c", 0.5, 0, 0.2858], ["Y", "1d", 0.5, 0.5, 0.7797], ["Co", "1a", 0, 0, 0.6945], ["Co", "1b", 0, 0.5, 0.208], ["Co", "1c", 0.5, 0, 0.59], ["Cu", "1d", 0.5, 0.5, 0.0742]], "relaxed_in": "r²SCAN", "before_relaxation": {"source": "a calculated one from the Alexandria database", "space_group": "Pmm2", "cell": {"a": 3.985, "b": 4.006, "c": 10.39}, "sites": [["Y", "1a", 0, 0, 0], ["Y", "1b", 0, 0.5, 0.4963], ["Y", "1c", 0.5, 0, 0.2868], ["Y", "1d", 0.5, 0.5, 0.7789], ["Co", "1a", 0, 0, 0.6952], ["Co", "1b", 0, 0.5, 0.2102], ["Co", "1c", 0.5, 0, 0.5873], ["Cu", "1d", 0.5, 0.5, 0.0743]]}}, "notes_on_the_results": {"notes": ["The relaxed crystal is itself among the listed phases, one from Alexandria.", "In its magnetic order, a distortion shifts atoms by up to 0.03 Å, which is averaged out in the structure that is given."]}, "run_times": {"relaxation_and_ground_state": ["The learned potential PET-OMat, first guess at the structure, which DFT may not use (8 atoms): 8 s on 4 vCPUs (Intel Xeon).", "r²SCAN single point, 8 runs (8 atoms): from 15 s (270 k-points, light settings) to 62 s (270 k-points, spin-polarised, light settings) on 4 vCPUs (AMD EPYC), summing to 4.6 min.", "r²SCAN single point, 16 runs (spin-polarised): from 27 s (8 atoms, 486 k-points) to 68 s (16 atoms, 128 k-points, light settings) on 16 vCPUs (AMD EPYC), summing to 11 min.", "r²SCAN relaxation, 3 runs (spin-polarised): from 30 s (8 atoms, 240 k-points, 6 steps) to 47 s (8 atoms, 240 k-points, 8 steps) on 16 vCPUs (AMD EPYC), summing to 2.0 min.", "r²SCAN single point with band energies (16 atoms, 270 k-points, bands at 216 k-points, spin-polarised): 1.8 min on 16 vCPUs (AMD EPYC).", "Together these used 4.3 vCPU-hours."]}}